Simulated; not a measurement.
{"series": "Permittivity and gap: rutile TiO₂ with 2 Al for Ti and 1 O vacancy in 8 formula units, in the lowest arrangement found, as a (hkl) film strained 50% of the way to the lattice of SnO₂", "what_changes": "the film's plane", "about": "These values are gathered from the members' own records, and the series may have further members that aren't given here. A pair of members is compared in the methods that have both. The methods disagree on it if two put it in opposite orders, each by more than any stated margin, and it's otherwise too close to tell if one is within that margin. Signs are counted likewise. A percentage is null where the mean size is within the margin. Agreement between methods doesn't show that they're right.", "quantities": [{"quantity": "1000 over the static permittivity normal to the film", "methods_and_checks": ["DFT in VASP at 0 K, in small ordered cells, from structures that the learned potential PET-MAD proposed. Each functional has its own relaxations. A ferroelectric cell's permittivity is that of one frozen domain. So a dopant or strain that makes it more polar can lower it here, and yet raise it at room temperature, by bringing the Curie point nearer. No such permittivity has a check against measurements. Of the checks against measurements that bear on such cells, r²SCAN+rVV10 passed 1 and missed 4, as the members' records say. It missed the check of changes with doping and alloying. A doped cell is one arrangement in one shape of cell, either of which can decide the sign of a change. Undoped rutile TiO₂ is much too soft here. Its permittivity in r²SCAN+rVV10 is about 270 along a and 440 along c, against a measured 90 and 167 at room temperature, and 115 and 251 at 4 K (Samara and Peercy). So it probably turns polar too readily with strain or dopants. In PBEsol even the stress-free crystal distorts, by its vibration at (½, ½, ¼), which the real one doesn't."], "members": [{"note": "As the cell repeats, its added Al atoms form endless sheets of sites under 4.7 Å apart. By formal charges, its ions' shifts give a polarisation in µC/cm² of 16.3 in r²SCAN+rVV10, 17.8 in PBEsol and 15.4 in the LDA. Since the film keeps the shear of its dopants' order, lengths in its plane differ by up to 1.2% in r²SCAN+rVV10 from those of an unsheared film on that electrode, whose permittivity could differ by tens of percent. Its own record lists a doubt.", "r²SCAN+rVV10": 15.2, "PBEsol": 12.9, "LDA": 15.2}, {"note": "As the cell repeats, its added Al atoms form endless sheets of sites under 4.7 Å apart. By formal charges, its ions' shifts give a polarisation in µC/cm² of 20.3 in r²SCAN+rVV10, 23.9 in PBEsol and 22.2 in the LDA. Since the film keeps the shear of its dopants' order, lengths in its plane differ by up to 1.5% in r²SCAN+rVV10 from those of an unsheared film on that electrode, whose permittivity could differ by tens of percent. Its own record lists a doubt.", "r²SCAN+rVV10": 20.2, "PBEsol": 20.7, "LDA": 14.5}]}, {"quantity": "1000 over the mean static permittivity", "methods_and_checks": ["DFT in VASP at 0 K, in small ordered cells, from structures that the learned potential PET-MAD proposed. Each functional has its own relaxations. A ferroelectric cell's permittivity is that of one frozen domain. So a dopant or strain that makes it more polar can lower it here, and yet raise it at room temperature, by bringing the Curie point nearer. No such permittivity has a check against measurements. Of the checks against measurements that bear on such cells, r²SCAN+rVV10 passed 1 and missed 4, as the members' records say. It missed the check of changes with doping and alloying. A doped cell is one arrangement in one shape of cell, either of which can decide the sign of a change. Undoped rutile TiO₂ is much too soft here. Its permittivity in r²SCAN+rVV10 is about 270 along a and 440 along c, against a measured 90 and 167 at room temperature, and 115 and 251 at 4 K (Samara and Peercy). So it probably turns polar too readily with strain or dopants. In PBEsol even the stress-free crystal distorts, by its vibration at (½, ½, ¼), which the real one doesn't."], "members": [{"note": "As the cell repeats, its added Al atoms form endless sheets of sites under 4.7 Å apart. By formal charges, its ions' shifts give a polarisation in µC/cm² of 16.3 in r²SCAN+rVV10, 17.8 in PBEsol and 15.4 in the LDA. Since the film keeps the shear of its dopants' order, lengths in its plane differ by up to 1.2% in r²SCAN+rVV10 from those of an unsheared film on that electrode, whose permittivity could differ by tens of percent. Its own record lists a doubt.", "r²SCAN+rVV10": 20.9, "PBEsol": 18.3, "LDA": 20.5}, {"note": "As the cell repeats, its added Al atoms form endless sheets of sites under 4.7 Å apart. By formal charges, its ions' shifts give a polarisation in µC/cm² of 20.3 in r²SCAN+rVV10, 23.9 in PBEsol and 22.2 in the LDA. Since the film keeps the shear of its dopants' order, lengths in its plane differ by up to 1.5% in r²SCAN+rVV10 from those of an unsheared film on that electrode, whose permittivity could differ by tens of percent. Its own record lists a doubt.", "LDA": 14.2}]}, {"quantity": "the permittivity between fields of ±1 MV/cm normal to the film", "methods_and_checks": ["DFT in VASP at 0 K, in small ordered cells, from structures that the learned potential PET-MAD proposed. Each functional has its own relaxations. Of the checks against measurements that bear on such cells, r²SCAN+rVV10 passed none and missed 1, as the members' records say. A doped cell is one arrangement in one shape of cell, either of which can decide the sign of a change."], "members": [{"note": "As the cell repeats, its added Al atoms form endless sheets of sites under 4.7 Å apart. Since the film keeps the shear of its dopants' order, lengths in its plane differ by up to 1.2% in r²SCAN+rVV10 from those of an unsheared film on that electrode, whose permittivity could differ by tens of percent. Its own record lists a doubt.", "r²SCAN+rVV10": 64.8, "PBEsol": 75.5, "LDA": 64.6}, {"note": "As the cell repeats, its added Al atoms form endless sheets of sites under 4.7 Å apart. Since the film keeps the shear of its dopants' order, lengths in its plane differ by up to 1.5% in r²SCAN+rVV10 from those of an unsheared film on that electrode, whose permittivity could differ by tens of percent. Its own record lists a doubt.", "r²SCAN+rVV10": 118.0, "PBEsol": 129.0, "LDA": 105.0}]}, {"quantity": "the gap, in eV", "methods_and_checks": ["DFT in VASP at 0 K, in small ordered cells, from structures that the learned potential PET-MAD proposed. Each functional has its own relaxations, but for the hybrids and any G₀W₀, which are on the r²SCAN+rVV10 structures. Of the checks against measurements that bear on such cells, HSE06 passed 1 and missed none, as the members' records say. A doped cell is one arrangement in one shape of cell, either of which can decide the sign of a change."], "members": [{"note": "As the cell repeats, its added Al atoms form endless sheets of sites under 4.7 Å apart. Since the film keeps the shear of its dopants' order, lengths in its plane differ by up to 1.2% in r²SCAN+rVV10 from those of an unsheared film on that electrode, whose permittivity could differ by tens of percent. Its own record lists a doubt.", "r²SCAN+rVV10": 2.54, "PBEsol": 2.17, "LDA": 2.11, "HSE06": 3.77, "dielectric-dependent hybrid": 3.8}, {"note": "As the cell repeats, its added Al atoms form endless sheets of sites under 4.7 Å apart. Since the film keeps the shear of its dopants' order, lengths in its plane differ by up to 1.5% in r²SCAN+rVV10 from those of an unsheared film on that electrode, whose permittivity could differ by tens of percent. Its own record lists a doubt.", "r²SCAN+rVV10": 2.59, "PBEsol": 2.25, "LDA": 2.22, "HSE06": 3.81, "dielectric-dependent hybrid": 3.8}]}]}